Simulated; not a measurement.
{"formula": "CuPdSbS3", "space_group": "P2_12_12_1", "property": "point defect", "of": {"defect": "Sb on Pd's site"}, "method": {"name": "r²SCAN supercell at one k-point, searched from several starting structures in PBEsol, corrected for its size, and set against HSE06's band edges", "program": "VASP 6.6.1, with our DFT code for the band edges and the permittivity, and pydefect 0.10.1 for the correction"}, "notes": ["Charges from +3 to −1 were calculated, in a supercell of 96 atoms whose images lie 12.6 Å apart. There, at one mean-value k-point, away from Γ, VASP relaxed 15 defect structures with PBEsol, and then, with r²SCAN, the best at each charge that the defect held. A relaxation stops, often at its first step in the second functional, once it is predicted to gain under 4 meV more in the first or 8 meV in the second, and that gain is counted. One that runs out of steps may have up to 50 meV left. The size correction (after Kumagai and Oba) uses a static permittivity of 20 to 29 by axis.", "Only the nearest neighbours are listed, so longer bonds may be left out.", "The remaining notes are on the crystal's structure and ground state.", "r²SCAN puts Cu's and Ag's filled d levels too high, so such a compound's gap is typically 0.6 to 1.1 eV too narrow, and can close."], "caution": "Some of these results are doubtful; see the notes after them.", "values": {"host_band_gap_eV": 1.34, "stable_charges": [1, -1], "further_charges_may_be_stable": true, "transition_levels": [{"charges": "+1/-1", "above_valence_band_eV": 0.81, "below_conduction_band_eV": 0.53}], "formation_energy_with_fermi_level_at_valence_band_top_eV": {"+1": 0.34, "0": 1.18, "-1": 1.96}, "formation_energy_with_fermi_level_in_mid_gap_eV": 1.01, "growth_for_these_energies": {"favours_the_defect": "most", "chemical_potentials_from_elements_at_0_K_eV": {"Sb": -0.21, "Pd": -0.76}, "in_equilibrium_with": ["solid Cu₉Sb₄S₁₂ (structure by analogy)", "solid PdSbS from the Materials Project", "solid Sb₂S₃ from the Materials Project"]}, "opposite_growth": {"chemical_potentials_from_elements_at_0_K_eV": {"Sb": -0.7, "Pd": -0.69}, "in_equilibrium_with": ["solid PdS from the Materials Project", "solid CuS from the Materials Project"], "adds_to_formation_energy_eV": 0.56}}, "structure": {"cell": {"a": 5.013, "b": 7.557, "c": 12.714}, "sites": [["Cu", "4a", 0.0266, 0.1184, 0.4361], ["Pd", "4a", 0.0059, 0.6303, 0.7508], ["Sb", "4a", 0.0417, 0.1241, 0.1278], ["S", "4a", 0.2203, 0.1284, 0.9134], ["S", "4a", 0.2284, 0.6295, 0.9161], ["S", "4a", 0.2491, 0.379, 0.7054]], "relaxed_in": "r²SCAN", "starting_structure": "a calculated one from the Open Quantum Materials Database"}, "ground_state": {"method": "r²SCAN", "program": "our DFT code", "energy_above_hull_meV_per_atom": 0, "magnetic_order": "none"}, "notes_on_the_results": {"notes": ["Aligned by the mean electrostatic potential, HSE06's valence-band top lies 0.50 eV below r²SCAN's, and its conduction-band bottom 0.15 eV above r²SCAN's, whose gap is 0.70 eV with the supercell's settings. These values leave out spin–orbit coupling, which narrows the ground state's gap by 0.03 eV. Unless it is said below, a deep level stays put while those edges move, so its depth changes by that edge's shift.", "The level (+1/−1) takes more than one electron at once, but there the charge 0 lies 0.03 eV higher, so near that a negative U isn't shown.", "At a charge of +1, it has 4 S at 2.54 to 2.62 Å and 1 Sb at 3.04 Å, where Pd had 4 S at 2.33 to 2.38 Å, and lies 0.6 Å off the site. At a charge of −1, it has 4 S at 2.60 to 2.69 Å, where Pd had 4 S at 2.33 to 2.38 Å.", "At a charge of −1 the defect can capture a hole from the valence-band top, which frees 0.78 eV. Its luminescence isn't settled, since with the atoms held the charge of 0 didn't stay on the defect, so these numbers are only for information. The atoms then move, by 2.7 amu^½ Å in mass-weighted distance, and give 0.09 eV to phonons, so the emission peaks at 0.69 eV. Of that relaxation, 0.02 eV is the correction for the cell's size, mostly for the ions' polarisation beyond it. The motion and its forces are only those within the cell. They relax too little within the cell for the phonons' energy to be told from noise, but by a classical estimate the band is 0.16 eV wide at half its height at 300 K. As it came, that energy is 19 meV, for a Huang–Rhys factor of 5.0, which is only for information. The two states' parabolas cross 1.3 eV up, which is the classical barrier to capture without light. Any error in HSE06's gap passes into these energies. This capture is at the level (0/−1), 0.78 eV above the valence-band top and 0.56 eV below the conduction-band bottom. That isn't among the levels above, since the state at a charge of 0 misses being stable by 0.03 eV where it comes nearest. In that state, with one unpaired electron, it has 4 S at 2.60 to 2.68 Å, where Pd had 4 S at 2.33 to 2.38 Å.", "Not every starting structure settled in the search for a distortion that traps an electron at a charge of +1, so a lower state at a charge of 0 may have been missed."], "on_the_method": {"known_error": "This sort of defect wasn't checked systematically, but donors' levels deeper than 0.1 eV were 0.4 eV from measured ones on average, and anion vacancies' 0.6 eV; formation energies were 0.5 eV off for Schottky and Frenkel pairs, nearly all in halides, and a like calculation of neutral oxygen vacancies was 0.8 eV off."}}, "run_times": {"this_property": ["Our DFT code, r²SCAN single point (24 atoms, 24 k-points): 25 s on 4 vCPUs (Intel Xeon 6975P-C).", "Our DFT code, HSE06 single point with band energies (24 atoms, 54 k-points, bands at 3 k-points): 5.2 min on 32 vCPUs (Intel Xeon).", "Our DFT code, r²SCAN single point with band energies (24 atoms, 48 k-points, bands at 4 k-points): 47 s on 4 vCPUs (Intel Xeon).", "Our DFT code, r²SCAN DFPT Γ-point phonons, permittivity and Born charges with their ground state (24 atoms, 96 k-points, further k-points of its own for the field's response): 9.1 min on 16 vCPUs (Intel Xeon).", "pydefect, finite-size charge corrections, 15 runs: 2 to 4 s each on 4 vCPUs, summing to 36 s.", "Its runs, timed or not, include those on the perfect crystal, and any on an element, but not those behind its hull of competing phases."]}}